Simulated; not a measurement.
{"step": "CNH* → NH* + C*", "face": "NiSi(111)", "about": "Part of a network of reactions for the thermal atomic layer deposition of NiSi on itself. The slab was cut from the crystal at rev-vdW-DF2's lattice (a = 5.156, b = 3.364, c = 5.600 Å), and is 8.2 Å thick, with its lowest 57% of atoms held and Ni and Si outermost. In rev-vdW-DF2 it had the lowest surface energy, by only 1 to 3%, of 39 endings of 9 low-index faces that aren't polar, each in its smallest cell, at chemical potentials midway between those of the film's equilibria with its two neighbouring solids. In rev-vdW-DF2's tests of this slab with Cl, CO and an adatom, a finer k-mesh than the energies' moved an energy of adsorption by up to 0.01 eV (0.8%), a wider cell (where the site was the same) by 0.009 eV (0.7%), and more held layers by 0.03 eV (2.3%), where the percentages are of those energies' mean size.", "method": "Plane-wave PAW DFT in our DFT code. rev-vdW-DF2 made the structures and vibrations, from starts that learned potentials proposed, and r²SCAN+rVV10, optB88-vdW and RPBE are single points on those structures. optB88-vdW is close kin to rev-vdW-DF2, so their agreement shows little, and RPBE has no dispersion, so it binds large fragments too weakly. A star marks what is adsorbed. Each fragment is alone in its cell on a clean face, where a film that grows is crowded and rough. Energies are electronic, with no zero-point energy unless they say so. The slab is Ni42Si48, with its lowest 51 atoms held, in a cell of 1.16 nm² by 22.5 Å, with a dipole correction. Its k-mesh is 2×2 shifted for structures and 3×3 shifted for energies, which are extrapolated from a Gaussian smearing of 0.2 eV. Each energy had a search for lower electronic states. rev-vdW-DF2's also tested for a magnet, and the other methods have spin only where it found one. Wavenumbers are with the slab held still, so by the reduced mass the stretch of a bond to one of its atoms is too low, by up to about half where that atom is much the lighter. Reactants and products are each at their lowest found, and apart, from runs that aren't among those timed here. Atoms count as bonded within 1.22 times the sum of their covalent radii plus 0.1 Å, and hollows of different stacking aren't told apart.", "search": "The learned potential PET-MAD began 18 scans and 40 guesses with the bonds half made, and refined the lowest, which it also tried at 24 other places. Another learned potential climbed from 32 copies of the lowest tops. DFT tried 2 of the lowest paths, and a lower one may exist. Moves between sites and conformers are taken to be faster than the step. One calculator jumped between all these structures, which is the likely cause of any warning on its trajectory's energy.", "known_errors": ["Against 15 barriers of small molecules on Ru, Rh, Ir and NiAl, derived from measurements (three are those of functionals that match molecular beams, one of them RPBE), the mean absolute error was 0.41 eV (46% of the mean size) in rev-vdW-DF2, 0.50 (55%) in r²SCAN+rVV10, 0.35 (39%) in optB88-vdW and 0.16 (18%) in RPBE. On average rev-vdW-DF2 put the 7 from the gas 0.56 eV (77%) too low, the 5 splittings on the surface 0.29 eV (31%) too low and the 3 recombinations 0.28 eV (22%) too high. In rev-vdW-DF2, 29 differences between them of over 0.2 eV (0.87 on average) were 58% off, and 86% had the right sign. So rev-vdW-DF2 missed our pass mark (0.2 eV and 25%, with differences under 50% off and 85% right in sign). RPBE met it. Trends between faces are barely tested. No measured case had a halogen, a precursor or a large ligand, or was on Mo or a silicide.", "A random 162 steps were searched again on PET-MAD alone, about three times as hard and from another seed. In rev-vdW-DF2 its top was over 0.1 eV lower (about 14% of a typical barrier) in 24, and that much higher in 11. Only 10 of the lower ones were converged saddles that lead to the products, and those were at most 0.5 eV lower.", "As a test of the program alone, VASP made r²SCAN+rVV10 single points on the same structures for 1099 steps of smaller fragments without spin. Its barriers differed from our DFT code's by a mean 0.004 eV (0.6% of their mean size), and by at most 0.03."], "outcome": "The top is a saddle that was converged on DFT's forces, with a negative curvature along its mode. DFT relaxations from its two sides gave the structures before and after it. Those could stop at 0.05 eV/Å, so either may be a shelf and no true minimum.", "top_above_the_reactants_eV": {"rev-vdW-DF2": 1.42, "r²SCAN+rVV10": 1.42, "optB88-vdW": 1.4, "RPBE": 1.49, "range": "0.09 eV, 6% of their mean size (0.02 eV without RPBE)"}, "reaction_energy_eV": {"rev-vdW-DF2": -0.39, "r²SCAN+rVV10": -0.62, "optB88-vdW": -0.43, "RPBE": -0.38, "range": "0.24 eV, 53% of their mean size (0.23 eV without RPBE)", "signs": "agree"}, "rates": {"about": "By transition-state theory, at kT/h over the highest in free energy of the top and the two sides, with no tunnelling, diffusion or count of equivalent paths. Where two fragments meet, a constant is per site, and is to be multiplied by both coverages. The adsorbate's atoms vibrate harmonically on a rigid slab, with imaginary modes and those under 50 cm⁻¹ raised to that, which understates the entropy of what is loosely bound.", "°C": [200, 300, 400], "forward": {"rev-vdW-DF2_zero_point_change_to_the_top_eV": -0.05, "rev-vdW-DF2_prefactor_over_the_top_at_300_°C_per_s": "6.8e+12", "log10_rate_constant_per_s": {"rev-vdW-DF2": [-1.9, 0.7, 2.6], "r²SCAN+rVV10": [-1.8, 0.8, 2.6], "optB88-vdW": [-1.6, 1.0, 2.8], "RPBE": [-2.5, 0.2, 2.1], "range": [0.9, 0.8, 0.7], "range_without_RPBE": [0.3, 0.3, 0.2]}}, "backward": {"rev-vdW-DF2_zero_point_change_to_the_top_eV": -0.03, "rev-vdW-DF2_prefactor_over_the_top_at_300_°C_per_s": "9.4e+12", "log10_rate_constant_per_s": {"rev-vdW-DF2": [-6.0, -2.7, -0.3], "r²SCAN+rVV10": [-8.4, -4.6, -2.0], "optB88-vdW": [-6.2, -2.8, -0.4], "RPBE": [-6.6, -3.1, -0.7], "range": [2.4, 1.9, 1.7], "range_without_RPBE": [2.4, 1.9, 1.7]}}}, "in_rev-vdW-DF2": {"apart": {"CNH*": "C to 1 Ni and 2 Si; N to 1 Si", "C*": "C to 1 Ni and 3 Si", "NH*": "N to 2 Si"}, "along_the_path": {"before": {"eV_against_the_top_on_the_structures_mesh": -0.78, "parting_C1–N2_Å": 1.43, "bonded": "C to 1 Ni and 3 Si; N to 1 Si"}, "top": {"eV_against_the_top_on_the_structures_mesh": 0.0, "parting_C1–N2_Å": 1.92, "bonded": "C to 1 Ni and 2 Si; N to 2 Si"}, "after": {"eV_against_the_top_on_the_structures_mesh": -1.54, "parting_C1–N2_Å": 2.89, "bonded": "C to 2 Ni and 3 Si; N to 2 Si"}}, "at_the_top": {"bonds_to_the_slab_Å": {"C1–Si(s)": [1.81, 1.82], "C1–Ni(s)": [2.11], "N2–Si(s)": [1.77, 1.87]}, "own_bonds_Å": {"N2–H3": 1.03}, "bader_charge_e": -2.67, "bader_charges_e": {"C1": -1.46, "N2": -1.59, "H3": 0.39}, "work_function_eV": {"clean": 4.92, "with_it": 4.6}, "d_band_centre_of_the_bonded_atoms_when_clean_eV": -2.21, "largest_move_of_a_slab_atom_Å": 0.28, "wavenumbers_cm-1": "415i 241 340 475 577 628 881 956 3381", "structure_Å": "C1 0.00 0.00 0.33; N2 -0.67 -1.72 0.86; H3 -0.82 -1.91 1.86; Ni(s) 0.38 -0.70 -1.62; Si(s) -1.68 -0.49 -0.11; Si(s) 1.79 0.18 0.07; Si(s) 0.27 -2.70 -0.28"}}, "doubts": ["Some of these results are doubtful; see the notes after them."], "notes_on_the_results": {"doubts": ["C* moves distant atoms of the slab by up to 0.46 Å, so its energy may include a change of the face itself."]}, "run_times": ["a search for a fragment's poses with the learned potential PET-MAD (93 atoms): 194 s on 16 vCPUs (Intel Xeon).", "a search for a step's saddles with the learned potential PET-MAD (93 atoms): 1,312 s on 16 vCPUs (AMD EPYC).", "rev-vdW-DF2 search for a saddle and its ends in our DFT code, with the learned potential PET-MAD choosing the steps (93 atoms): 820 s on 16 vCPUs (AMD EPYC).", "rev-vdW-DF2 relaxation of a slab in our DFT code (90 atoms): 40 s on 16 vCPUs (AMD EPYC).", "rev-vdW-DF2 single point on a slab in our DFT code, with a search for lower electronic states, 3 runs (90 to 93 atoms): 17 to 286 s each on 16 vCPUs (AMD EPYC).", "r²SCAN+rVV10 single point on a slab in our DFT code, with a search for lower electronic states, 2 runs (90 to 93 atoms): 106 to 196 s each on 16 vCPUs (AMD EPYC).", "optB88-vdW single point on a slab in our DFT code, with a search for lower electronic states, 2 runs (90 to 93 atoms): 37 to 85 s each on 16 vCPUs (AMD EPYC).", "RPBE single point on a slab in our DFT code, with a search for lower electronic states, 2 runs (90 to 93 atoms): 27 to 48 s each on 16 vCPUs (AMD EPYC).", "searches for saddles and their ends with a learned potential, and not DFT (93 atoms): 22 s on one shared H100.", "rev-vdW-DF2 force constants of an adsorbate by finite differences in our DFT code (93 atoms): 359 s on 16 vCPUs (AMD EPYC)."]}